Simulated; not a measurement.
{"formula": "Na2TiF5", "space_group": "P2_1/c", "property": "magnetic ground state among collinear orders", "method": {"name": "r²SCAN+U (U = 1.4 eV on Ti)", "program": "dft", "known_error": "On oxides and halides with a U in our tests, it told rightly whether a magnet has a net moment or is an antiferromagnet in 158 of 184, missed measured ordered moments by 0.3 μB on average, and gave an order to 10 of 11 that really have none. Its competing phases and elements may have used any of our builds. Put on one zero, their energies agreed within 0.13 meV per atom in nine of ten, but about one magnetic run in fifty ended in another state."}, "notes": ["The moments are spins alone, and a site's is that within a sphere whose radius is about 0.4 of its atom's shortest bond.", "A label such as Ti1 counts that element's sites, in the structure's order.", "In our tests on five chlorides and bromides, the gap in r²SCAN with a U was up to 1.5 eV too narrow. We have tested no fluoride, whose gap may be several eV too narrow.", "A U can give moments to a compound with one d electron that really has none, as it does the metal SrVO₃, and VO₂, whose ions really pair."], "caution": "Some of these results are doubtful; see the notes after them.", "structure": {"cell": {"a": 7.471, "b": 5.283, "c": 11.141, "beta": 108.19}, "sites": [["Na", "4e", 0.1537, 0.065, 0.3154], ["Na", "4e", 0.3458, 0.5052, 0.1387], ["Ti", "2a", 0, 0, 0], ["Ti", "2b", 0.5, 0, 0], ["F", "4e", 0.0182, 0.2384, 0.6267], ["F", "4e", 0.1195, 0.7147, 0.6451], ["F", "4e", 0.248, 0.1555, 0.9957], ["F", "4e", 0.3889, 0.692, 0.9245], ["F", "4e", 0.4432, 0.1687, 0.8302]], "relaxed_in": "r²SCAN+U (U = 1.4 eV on Ti)", "starting_structure": "a calculated one from the Materials Project"}, "values": {"magnetic_order": "ferromagnetic", "kind_of_order_is_decided_in_this_method": false, "net_moment_μB_per_formula_unit": 1.0, "magnetisation_T": 0.11, "site_moments_μB": {"Ti1": 0.71, "Ti2": 0.7}, "list_of_orders": [{"order": "parallel spins", "energy_meV_per_magnetic_atom": 0}, {"order": "spins opposed in none of the Ti1–Ti2 pairs at 3.74 Å, none of the Ti1–Ti1 pairs at 5.28 Å, half at 6.17 Å and half of the Ti2–Ti2 pairs at 6.17 Å", "energy_meV_per_magnetic_atom": 0.0}, {"order": "spins opposed in none of the Ti1–Ti2 pairs at 3.74 Å, none of the Ti1–Ti1 pairs at 5.28 Å, all at 6.17 Å and all of the Ti2–Ti2 pairs at 6.17 Å", "energy_meV_per_magnetic_atom": 0.0}, {"order": "spins opposed in all of the Ti1–Ti2 pairs at 3.74 Å, none of the Ti1–Ti1 pairs at 5.28 Å, half at 6.17 Å and half of the Ti2–Ti2 pairs at 6.17 Å", "energy_meV_per_magnetic_atom": 1.8}]}, "ground_state": {"method": "r²SCAN+U", "program": "dft", "energy_above_hull_meV_per_atom": 8}, "notes_on_the_results": {"notes": ["By their coarse meshes of k-points, the list's energies can be several meV off.", "The magnetic order is undecided, since the lowest states are too close to rank with confidence. One of them has opposed spins and no net moment, and the values are for another.", "This is the lowest state found from 20 collinear starts. The list's distances and energies, per Ti, are from rougher runs with fewer k-points, on the structure relaxed from parallel spins. With the full k-points, and relaxed only where that promised a gain, the best other state (spins opposed in none of the Ti1–Ti2 pairs at 3.74 Å, none of Ti1–Ti1 at 5.28 Å, all at 6.17 Å and all of Ti2–Ti2 at 6.17 Å) lies within 0.1 meV per Ti of it. In the rougher runs, an opposed order at +0.9 meV per Ti has a gap in r²SCAN+U that is 0.07 eV wider than parallel spins'. The list leaves out further states, from 0.0 up.", "The electrons with a U may settle in several states, and this is the lowest that a search found in this cell."]}}